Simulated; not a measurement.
{"formula": "RuBiAsO", "space_group": "P4/nmm", "property": "Bader charges", "method": {"name": "r²SCAN, with Bader's analysis of the density", "program": "our DFT code", "known_error": "In our tests on over 100 crystals, our DFT code's and VASP's mean charges of an element differed by 0.01 e in the median, and by about 0.3 e at most, in perchlorates, where our DFT code's match a calculation with all the electrons."}, "notes": ["A Bader charge is not an oxidation state: in a salt it's usually smaller, and in an alloy it also counts how the atoms share the space.", "Our own script averages the atoms' charges, and gives any maximum of the density on a bond between two like atoms of a non-metal or metalloid to those atoms.", "Electrons between the atoms, as in an electride, count as an atom's unless the density has a maximum there.", "The values leave out spin–orbit coupling."], "structure": {"origin_choice": 2, "cell": {"a": 4.078, "c": 8.46}, "sites": [["Ru", "2a", 0.75, 0.25, 0], ["Bi", "2c", 0.25, 0.25, 0.3602], ["As", "2c", 0.25, 0.25, 0.8478], ["O", "2b", 0.75, 0.25, 0.5]], "relaxed_in": "r²SCAN", "starting_structure": "a calculated one from the Open Quantum Materials Database"}, "values": {"mean_charges_e": {"Ru": -0.12, "Bi": 1.69, "As": -0.33, "O": -1.24}, "mean_basin_volumes_Å3": {"Ru": 17.4, "Bi": 19.6, "As": 20.4, "O": 13.0}}, "ground_state": {"method": "r²SCAN", "program": "our DFT code", "energy_above_hull_meV_per_atom": 125, "magnetic_order": "none"}, "run_times": {"this_property": ["Our DFT code, r²SCAN single point with Bader charges (8 atoms, 576 k-points): 57 s on 4 vCPUs (Intel Xeon)."]}}